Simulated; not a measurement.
{"material": "amorphous B₆₁Si₂₄H₁₅ at 1.886 g/cm³", "family": "covalent amorphous films", "design": {"base": "B", "second": "H", "second_percent": 15, "third": "Si", "third_percent": 24, "fourth": null, "fourth_percent": 0, "packing": 83}, "nominal_atomic_percent": {"B": 61.0, "H": 15.0, "Si": 24.0}, "method": "One cell of this glass, which learned potentials quenched from the melt and DFT then relaxed. One cell's values scatter about the glass's. Springs hindered gas molecules from forming while it was hot, and where there is Si they also hinder any O from bonding to C or H. The density is an input. So fast a quench leaves far more dangling bonds than a real film has, and the composition may really crystallise or unmix. VASP then calculated the cells in r²SCAN+rVV10 at one k-point, without spin. A cell counts as relaxed if no force is over 0.15 eV/Å. A learned potential proposes how the ions follow a strain or a field, and directions in which it slides are pinned. That can leave one cell's modulus a fifth too high. The moduli are Voigt's averages, an upper bound. Neighbours are counted within 0.4 Å of the sum of their covalent radii but not across four-membered rings, and their means are over the atoms other than hydrogen. The mean bond length averages each kind of bond's median, and leaves out bonds to hydrogen. The formation energy is from the elements' crystals and molecules, whose runs had their own cutoff and k-meshes, with no correction. The electrons' responses are plain r²SCAN's. The spectrum is of independent electrons on a finer mesh, with the empty bands raised by HSE06's shift. The index is at 633 nm, from ε∞ in a finite field, with that spectrum's dispersion. A defect's absorption can pull a cell's index below √ε∞.", "check_against_measurements": {"summary": "Against measurements on deposited films, at their measured densities, this method's mean error, and its root-mean-square error in a change, were: Young's modulus 15% high and 31% (9 cases, and 4 with no value); index 31% high and 76% (10 cases, and 7 with no value); dielectric constant κ 4% low and 23% (13 cases, and 1 with no value). Over amorphous materials of all sorts, they were 1% high and 2% for 50 bond lengths, and 1% high and 13% for 53 coordination numbers. The index did no better than predicting no change. No formation energy or thermal conductivity was compared.", "properties": {"Young's modulus": {"bar": "missed, with an error in a change of 31%, against a bar of 22% and 143% for predicting no change", "least_change_taken_as_resolved": "37%"}, "dielectric constant κ": {"bar": "missed, with an error in a change of 23%, against a bar of 15% and 40% for predicting no change", "least_change_taken_as_resolved": "27%"}, "mean bond length": {"bar": "missed, with an error in a change of 2.7% among films, against a bar of 2% and 22% for predicting no change", "least_change_taken_as_resolved": "4%"}, "mean coordination number": {"bar": "missed, with an error in a change of 13% (15% among films), against a bar of 10% and 69% for predicting no change", "least_change_taken_as_resolved": "17%"}}, "failed": {"refractive index": "an error in a change of 76%, against a bar of 3.5% and 18% for predicting no change"}}, "atoms_in_the_cell": {"B": 69, "H": 17, "Si": 27}, "density_g_per_cm3": 1.886, "youngs_modulus_gpa": 112.156, "mean_coordination": 5.177, "mean_bond_length_angstrom": 1.907, "formation_energy_ev_per_atom": 0.213, "pressure_gpa": -4.278, "bulk_modulus_gpa": 54.707, "shear_modulus_gpa": 48.414, "electronic_dielectric_constant": 10.9, "hse06_gap_between_levels_at_gamma_ev": 1.176, "failures": [], "structure_from_the_learned_potential": {"cubic_cell_side_angstrom": 11.023, "positions_angstrom": {"B": [[0.249, 2.902, 2.291], [4.754, 7.584, 0.298], [0.818, 5.291, 5.244], [6.746, 3.492, 6.749], [10.717, 4.675, 2.254], [2.447, 4.449, 5.229], [7.531, 0.949, 4.438], [9.734, 3.248, 1.52], [7.367, 6.851, 1.194], [5.775, 7.386, 1.733], [2.73, 7.071, 6.544], [7.631, 5.196, 0.871], [3.804, 4.049, 8.437], [1.039, 6.928, 5.962], [6.651, 4.219, 10.612], [7.77, 2.618, 4.051], [0.846, 5.919, 10.877], [10.843, 2.253, 0.63], [4.734, 4.504, 9.941], [6.412, 4.037, 1.352], [6.247, 5.661, 2.201], [1.993, 4.475, 0.397], [9.312, 2.145, 6.479], [1.176, 5.706, 1.591], [0.16, 5.654, 6.822], [1.663, 6.157, 9.349], [2.788, 4.301, 7.01], [7.273, 6.425, 10.473], [3.755, 4.762, 0.409], [9.901, 3.493, 10.71], [1.458, 2.773, 0.93], [10.233, 5.341, 10.512], [5.756, 7.243, 9.856], [7.944, 2.641, 7.768], [5.074, 3.521, 0.36], [3.427, 5.585, 5.986], [10.544, 6.127, 1.065], [3.878, 9.627, 3.31], [6.376, 2.264, 5.307], [6.498, 1.817, 7.133], [1.12, 4.109, 6.609], [3.318, 1.273, 3.193], [0.767, 2.932, 10.329], [3.814, 5.65, 7.52], [4.73, 4.487, 1.896], [6.042, 5.569, 9.57], [2.397, 8.82, 2.715], [2.331, 6.238, 4.858], [8.438, 3.864, 6.572], [8.629, 0.47, 5.769], [2.296, 9.798, 4.16], [4.648, 0.17, 3.026], [4.335, 6.235, 1.529], [9.1, 1.701, 4.683], [1.862, 0.424, 3.592], [3.513, 0.035, 4.349], [1.232, 6.767, 7.702], [9.043, 3.432, 4.981], [0.666, 4.593, 9.791], [6.476, 7.941, 0.218], [7.338, 3.902, 5.152], [3.309, 5.891, 9.129], [1.074, 9.989, 2.972], [9.36, 4.788, 0.887], [1.524, 4.058, 2.072], [6.893, 0.539, 6.015], [1.093, 5.017, 8.122], [4.429, 6.165, 10.312], [8.03, 0.956, 7.322]], "H": [[6.159, 10.627, 6.069], [5.277, 2.305, 4.867], [9.303, 10.511, 5.736], [3.338, 8.088, 6.635], [3.724, 2.384, 3.596], [9.985, 1.162, 3.938], [10.934, 9.764, 3.094], [3.791, 0.248, 5.487], [6.874, 9.057, 0.099], [2.035, 9.35, 5.226], [0.477, 7.9, 5.569], [3.939, 8.452, 0.213], [8.304, 0.194, 8.199], [5.506, 1.563, 7.772], [2.353, 1.966, 0.977], [5.684, 7.926, 8.875], [10.566, 1.103, 0.526]], "Si": [[3.152, 3.906, 3.296], [8.548, 7.739, 6.431], [5.735, 8.814, 3.178], [6.694, 7.702, 5.069], [0.431, 8.134, 8.991], [5.642, 4.833, 7.752], [2.533, 6.846, 2.701], [6.648, 0.032, 2.841], [9.189, 8.598, 8.677], [7.817, 2.758, 2.057], [4.991, 1.566, 10.853], [7.404, 0.83, 0.403], [0.578, 10.215, 10.189], [9.202, 7.604, 1.642], [3.609, 0.5, 1.342], [6.919, 5.618, 4.137], [0.521, 1.825, 4.068], [8.963, 7.114, 4.058], [8.108, 2.948, 9.82], [9.203, 9.755, 10.872], [9.199, 5.61, 7.194], [8.958, 6.366, 9.376], [3.499, 2.092, 9.015], [10.194, 4.956, 4.149], [1.886, 10.059, 1.143], [0.309, 2.251, 6.641], [1.197, 1.405, 8.923]]}}, "structure_relaxed_by_dft": {"cubic_cell_side_angstrom": 11.023, "positions_angstrom": {"B": [[0.249, 2.914, 2.255], [4.736, 7.544, 0.321], [0.835, 5.284, 5.259], [6.725, 3.463, 6.724], [10.711, 4.703, 2.238], [2.491, 4.49, 5.265], [7.555, 0.923, 4.468], [9.722, 3.291, 1.507], [7.37, 6.833, 1.146], [5.777, 7.358, 1.721], [2.738, 7.084, 6.558], [7.595, 5.192, 0.758], [3.861, 3.978, 8.426], [1.053, 6.947, 5.962], [6.584, 4.1, 10.594], [7.771, 2.586, 4.039], [0.809, 5.971, 10.847], [10.855, 2.266, 0.627], [4.839, 4.425, 10.005], [6.434, 4.015, 1.346], [6.257, 5.638, 2.163], [1.996, 4.494, 0.401], [9.318, 2.149, 6.471], [1.162, 5.735, 1.58], [0.129, 5.643, 6.814], [1.644, 6.331, 9.305], [2.793, 4.293, 7.091], [7.268, 6.51, 10.435], [3.761, 4.712, 0.386], [9.894, 3.516, 10.69], [1.45, 2.792, 0.928], [10.204, 5.399, 10.494], [5.727, 7.199, 9.864], [7.952, 2.644, 7.758], [5.064, 3.435, 0.422], [3.478, 5.617, 6.036], [10.539, 6.175, 1.018], [3.985, 9.716, 3.29], [6.389, 2.217, 5.314], [6.514, 1.789, 7.138], [1.149, 4.118, 6.634], [3.326, 1.29, 3.187], [0.702, 2.984, 10.287], [3.802, 5.705, 7.6], [4.723, 4.471, 1.887], [6.089, 5.528, 9.576], [2.447, 8.8, 2.719], [2.354, 6.251, 4.88], [8.422, 3.855, 6.549], [8.679, 0.463, 5.781], [2.397, 9.762, 4.142], [4.7, 0.263, 3.091], [4.324, 6.211, 1.521], [9.124, 1.7, 4.683], [1.841, 0.387, 3.544], [3.519, 0.074, 4.365], [1.183, 6.759, 7.68], [9.043, 3.425, 4.962], [0.622, 4.603, 9.757], [6.441, 7.951, 0.204], [7.334, 3.875, 5.133], [3.313, 6.227, 9.144], [1.081, 9.937, 3.033], [9.32, 4.796, 0.818], [1.522, 4.101, 2.061], [6.932, 0.509, 6.037], [1.073, 5.071, 8.152], [4.423, 6.101, 10.337], [8.064, 0.954, 7.325]], "H": [[6.243, 10.558, 6.105], [5.285, 2.245, 4.879], [9.356, 10.5, 5.743], [3.293, 8.123, 6.719], [3.525, 2.428, 3.64], [9.994, 1.149, 3.911], [10.978, 9.571, 3.193], [3.745, 0.315, 5.513], [6.784, 9.092, 0.106], [2.214, 9.218, 5.178], [0.455, 7.904, 5.568], [3.912, 8.412, 0.251], [8.298, 0.215, 8.236], [5.563, 1.528, 7.827], [2.345, 1.995, 0.946], [5.627, 7.863, 8.873], [10.563, 1.11, 0.536]], "Si": [[3.152, 4.005, 3.306], [8.503, 7.706, 6.382], [5.797, 8.796, 3.142], [6.633, 7.655, 5.035], [0.436, 8.11, 9.099], [5.638, 4.817, 7.741], [2.555, 6.81, 2.689], [6.701, 0.009, 2.875], [9.216, 8.623, 8.608], [7.828, 2.752, 2.067], [5.013, 1.462, 10.871], [7.477, 0.859, 0.287], [0.473, 10.291, 10.21], [9.196, 7.65, 1.606], [3.702, 0.333, 1.414], [6.883, 5.582, 4.121], [0.522, 1.824, 4.041], [8.958, 7.093, 4.024], [8.11, 2.916, 9.8], [9.137, 9.799, 10.827], [9.16, 5.601, 7.164], [8.943, 6.397, 9.325], [3.418, 2.136, 9.124], [10.213, 4.949, 4.14], [1.736, 10.191, 1.215], [0.313, 2.262, 6.642], [1.152, 1.429, 8.902]]}}, "run_times": ["melt and quenches on learned NEPs in LAMMPS, and an anneal on PET-MAD-S 1.6, 6 runs (113 to 114 atoms): 7,537 to 7,847 s each on 4 vCPUs (AMD EPYC).", "r²SCAN+rVV10 relaxation in VASP, 6 runs (113 to 114 atoms): 432 to 885 s each on 16 vCPUs (AMD EPYC, Intel Xeon).", "r²SCAN response to a field in VASP, 4 runs (113 atoms): 1,053 to 2,085 s each on 16 vCPUs (AMD EPYC, Intel Xeon).", "r²SCAN+rVV10 force constants in VASP, 3 runs (113 atoms): 537 to 912 s each on 16 vCPUs (AMD EPYC).", "r²SCAN+rVV10 elastic constants in VASP, 6 runs (113 to 114 atoms): 506 to 4,805 s each on 16 vCPUs (AMD EPYC, Intel Xeon).", "HSE06 levels in VASP, 4 runs (113 atoms): 57 to 208 s each on 16 vCPUs (AMD EPYC, Intel Xeon).", "r²SCAN optical spectrum in VASP, 4 runs (113 atoms): 275 to 368 s each on 16 vCPUs (AMD EPYC).", "r²SCAN response to a field in VASP (again, by damped steps, as the Born charges had missed their sum rule) (113 atoms): 1,843 s on 16 vCPUs (Intel Xeon).", "r²SCAN+rVV10 force constants in VASP, with no result: 218 s on 16 vCPUs (Intel Xeon).", "r²SCAN response to a field in VASP (again, by damped steps, as the Born charges had missed their sum rule), with no result: 6,126 s on 16 vCPUs (AMD EPYC)."]}